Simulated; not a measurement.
{"formula": "Bi2Te3", "space_group": "C2/m", "property": "relaxed structure and formation energy", "method": {"name": "r²SCAN+rVV10", "program": "dft", "known_error": "On crystals of molecules or chains in our tests, it missed measured formation enthalpies by 0.07 eV per atom and volumes by 3% on average."}, "notes": ["The values with spin–orbit coupling rest on a further run, with no atom moved. All the others leave it out. In our tests on four compounds of Pb, formation energies lay 0.12 eV per atom below measured enthalpies on average without the coupling, and 0.03 below with it.", "The hull is built from a list of measured and predicted phases of these elements, in the same method. Most of those were relaxed by a learned potential and then loosely by DFT, which in a few left the potential's cell as it was.", "Without spin–orbit coupling, which lowers free atoms of Tl, Pb, Bi and Po, the cohesive energy is too high.", "A label such as Bi1 counts that element's sites, in the structure's order.", "The formation energy is relative to rhombohedral Bi and trigonal Te.", "Without spin–orbit coupling, the gap in r²SCAN+rVV10 of a compound of Pb, Bi or Po can be far wider than the real one, as it is in PbTe and Bi₂Te₃.", "With spin–orbit coupling a gap in r²SCAN+rVV10 is usually too narrow, so it needn't be nearer the real one than the gap without."], "caution": "Some of these results are doubtful; see the notes after them.", "structure": {"cell": {"a": 15.744, "b": 4.322, "c": 10.213, "beta": 94.43}, "sites": [["Bi", "4i", 0.0222, 0, 0.2892], ["Bi", "4i", 0.232, 0, 0.6937], ["Te", "4i", 0.1734, 0, 0.1362], ["Te", "4i", 0.3641, 0, 0.5046], ["Te", "4i", 0.4287, 0, 0.1385]], "relaxed_in": "r²SCAN+rVV10", "before_relaxation": {"source": "a calculated one from the Materials Cloud three-dimensional crystals database, as copied in the data set Massive Atomic Diversity", "space_group": "C2/m", "cell": {"a": 15.524, "b": 4.308, "c": 9.701, "beta": 93.96}, "sites": [["Bi", "4i", 0.0233, 0, 0.2924], ["Bi", "4i", 0.2272, 0, 0.7053], ["Te", "4i", 0.1739, 0, 0.1211], ["Te", "4i", 0.3644, 0, 0.5046], ["Te", "4i", 0.4281, 0, 0.128]]}}, "values": {"formation_energy_eV_per_atom": -0.201, "energy_above_hull_meV_per_atom": 66, "cohesive_energy_eV_per_atom": 2.72, "band_gap_eV": 0.34, "gap_is_direct": false, "least_direct_gap_eV": 0.49, "density_g_per_cm3": 7.68, "volume_Å3_per_atom": 34.65, "magnetic_order": "none", "formation_energy_with_spin_orbit_eV_per_atom": -0.138, "band_gap_with_spin_orbit_eV": 0.0, "dimensions_of_bonding": 1, "is_polar": false, "nearest_neighbours_Å": {"Bi–Te": 2.95}, "neighbours": {"Bi1": "5 Te (1 at 2.95, 2 at 2.98 and 2 at 3.42 Å) [2 more Te at 4.07 Å]", "Bi2": "5 Te (1 at 2.95, 2 at 3.08 and 2 at 3.25 Å) [BiTe₅ square pyramid; 2 more Te at 3.83 Å]", "Te1": "3 Bi (1 at 2.95 and 2 at 3.08 Å)", "Te2": "5 Bi (1 at 2.95, 2 at 3.25 and 2 at 3.42 Å)", "Te3": "2 Bi at 2.98 Å (93° apart)"}, "lowest_mixture_of_other_formulas": [{"formula": "BiTe2", "space_group": "C2/m", "share_of_atoms": 0.514, "formation_energy_eV_per_atom": -0.176, "structure_is_by_analogy": true}, {"formula": "Bi8Te9", "space_group": "R-3m", "share_of_atoms": 0.486, "formation_energy_eV_per_atom": -0.239, "structure_is_from": "the Materials Project"}], "energy_above_that_mixture_meV_per_atom": 5}, "measured": ["Measured on Bi2Te3 (R-3m): band gap 0.15 eV (0 K).", "Measured on Bi2Te3 (R-3m): band gap 0.15 eV (300 K).", "Measured on Bi2Te3 (R-3m): band gap 0.13 eV (298 K).", "Measured on Bi2Te3 (R-3m): cohesive energy 2.34 eV per atom (heats of formation).", "Measured on Bi2Te3 (R-3m): density 7.7 g/cm³ (300 K).", "Measured on Bi2Te3 (R-3m): density 7.5 g/cm³ (solid at its melting point).", "Measured on Bi2Te3 (rhombohedral, R-3m): density 7.7 g/cm³ (293 K).", "Measured on Bi2Te3 (R-3m): formation enthalpy -79.21 kJ/mol (powder, 298 K, EMF of concentration cells).", "Measured on Bi2Te3 (R-3m): formation enthalpy -77.4 kJ/mol (298 K).", "Measured on Bi2Te3 (R-3m): smallest direct gap 0.18 eV.", "Measured on Bi2Te3 (R-3m): volume 33.87 Å³/atom (diffraction).", "Measured on Bi2Te3 (R-3m): volume 33.95 Å³/atom (diffraction)."], "notes_on_the_results": {"notes": ["DFT reaches this structure both by itself and after a learned potential has taken the relaxation's first steps. No distortion of lower symmetry was looked for, except any that an order of spins or orbitals brings, so the crystal may be unstable against one.", "With a gap as narrow as this crystal's, r²SCAN+rVV10 can put the wrong valley lowest, as it does in Ge.", "In a separate calculation of its elastic constants at 0 K, a strain lowered the structure's energy, so it came out mechanically unstable. These values are for it undistorted.", "The strongest bonds, judged by their lengths, form chains, and the shortest contact between those is Te–Te at 3.75 Å.", "The crystal lies 66 meV per atom above another structure of this formula, a measured one (COD 9012064) in space group R-3m. That structure has a formation energy of −0.268 eV per atom and 36.1 Å³ per atom, and is listed with 5 atoms in its primitive cell. On its own mesh of k-points, that structure's gap is 0.9 eV in r²SCAN+rVV10 (a full calculation, which looks between those k-points, may find it up to 1 eV narrower, or closed).", "No moments survive from a start with parallel spins.", "The band gap is indirect, from a point near k = (0, 0.29, 0.5) to a point near k = (0.03, 0, 0.12). The least direct gap lies at a point near k = (0.06, 0, 0.15). Here k is in the reciprocal axes of the conventional cell.", "With spin–orbit coupling any gap is at most 0.04 eV."]}, "run_times": {"relaxation_and_ground_state": ["r²SCAN+rVV10 single point, 3 runs (10 atoms): from 15 s (40 k-points) to 60 s (36 k-points, spin-polarised) on 4 vCPUs (AMD EPYC), summing to 2.0 min.", "r²SCAN+rVV10 relaxation, 4 runs (10 atoms): from 31 s (36 k-points, 7 steps) to 75 s (60 k-points, 13 steps) on 16 vCPUs, summing to 3.8 min.", "r²SCAN+rVV10 single point with band energies, 4 runs (10 atoms, 81 k-points): from 9 s (bands at 20 k-points) to 23 s (bands at 87 k-points) on 16 vCPUs, summing to 71 s.", "r²SCAN+rVV10 single point with band energies (10 atoms, 81 k-points, bands at 10 k-points): 18 s on 4 vCPUs (AMD EPYC).", "r²SCAN+rVV10+SOC single point with band energies (10 atoms, 40 k-points, bands at 14 k-points): 79 s on 16 vCPUs (Intel Xeon).", "Together these used 1.8 vCPU-hours."]}}